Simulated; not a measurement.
{"formula": "Sr6Ag2S", "space_group": "P2_1/c", "property": "orbital make-up of the electronic states", "method": {"name": "r²SCAN, with Löwdin's projections of the states", "program": "our DFT code", "known_error": "In our tests on 61 crystals, our DFT code and VASP agreed within 0.05 eV on a centre and 1 point on a share nine times in ten, but another choice of orbitals often changes a share by 10 to 60% of itself, and typically moves a centre by 0.1 eV, or by 0.3 for an early metal's d and 0.7 for a metal's p."}, "notes": ["Our DFT code projects the states on free atoms' orbitals, made orthogonal by Löwdin's method, and our own script averages over energy, so counts and shares are approximate.", "A shell's centre is the mean energy of the middle 80% of its filled states, over all its element's atoms, and its marks are the means around their 10% and 90% points. Its count includes its share of the bonds, so a formally empty shell has one too.", "Energies are from the Fermi level, and states are counted down to −12 eV, or −17 for S 3p. A shell may have gaps between its marks, so its centre is a mean and needn't be a level. Weight in a distant band can pull a mark far out, and the centre too.", "Densities of states are of both spins, and are converged to about 5%, except beside narrow peaks and in dips. Those at the Fermi level are averaged over about 0.1 eV, so beside a steep edge they take in its tail.", "The rest of the states lies in shells that aren't named, such as most elements' outer s, or in no orbital, as between the atoms. Most metals' empty p shells aren't projected on, so their neighbours' counts and shares take in part of that weight.", "The empty d shell of Sr is projected on for the shares, and not for the counts.", "The d shell of Sr is wide enough to take in part of the neighbours' states, so its weight at the Fermi level can be too high."], "values": {"filled_shells": {"Ag 4d": {"electrons_per_atom": 9.9, "centre_eV": -4.91, "lower_mark_eV": -5.0, "upper_mark_eV": -4.8}, "S 3p": {"electrons_per_atom": 5.5, "centre_eV": -4.23, "lower_mark_eV": -4.5, "upper_mark_eV": -3.1}}, "states_at_the_fermi_level_per_eV_per_atom": 0.72, "mean_states_per_eV_per_atom_in_ranges_from_the_fermi_level": {"−1.5 to 0 eV": 0.51, "−0.3 to 0 eV": 0.6, "0 to 0.3 eV": 0.91, "0 to 1.5 eV": 1.0}, "shares_at_the_fermi_level_percent": {"Sr 4d": 70, "S 3p": 1, "Ag 4d": 1, "the rest": 28}, "states_at_the_fermi_level_per_eV_per_atom_of_its_element": {"Sr 4d": 0.75, "Ag 4d": 0.023, "S 3p": 0.075}}, "structure": {"cell": {"a": 7.516, "b": 8.387, "c": 13.285, "beta": 123.09}, "sites": [["Sr", "4e", 0.1013, 0.0417, 0.2468], ["Sr", "4e", 0.2319, 0.6859, 0.0686], ["Sr", "4e", 0.389, 0.1803, 0.0646], ["Ag", "4e", 0.306, 0.1098, 0.7594], ["S", "2a", 0, 0, 0]], "relaxed_in": "r²SCAN", "starting_structure": "a calculated one from the Alexandria database"}, "ground_state": {"method": "r²SCAN", "program": "our DFT code", "energy_above_hull_meV_per_atom": 59, "magnetic_order": "none"}, "notes_on_the_results": {"notes": ["Within 1.5 eV of the Fermi level the density of states, per eV and atom and averaged over about 0.1 eV, is highest (1.19) at +0.50 eV. Within 1.5 eV of the Fermi level it is lowest (0.31) at the lower end of that range."]}, "run_times": {"this_property": ["Our DFT code, r²SCAN single point with density of states, 2 runs (18 atoms, 100 k-points, 432-point k-mesh for the density of states): 1.9 to 3.3 min each on 16 vCPUs (Intel Xeon).", "Of these, the runs added for the analysis of the shells (methods run: r²SCAN) used 30 vCPU-minutes.", "Of these, the runs added for the analysis of the Fermi level (methods run: r²SCAN) used 53 vCPU-minutes.", "A calculation may also rest on runs that weren't added for it."]}}